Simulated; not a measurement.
{"formula": "CsO2", "space_group": "Immm", "property": "relaxed structure and ground state", "method": {"name": "PBE0", "program": "dft", "in_general": "The crystal is relaxed with density functional theory in a plane-wave PAW code, using PBE0, a hybrid functional with a quarter of exact exchange, with spin. DFT starts from a learned potential's guess (PET-MAD or PET-OMat) where that lies near the starting structure, and from the starting structure too where the guess goes far. A few collinear magnetic orders are tried wherever a moment survives, and the relaxation keeps the starting symmetry unless such an order lowers it. All this is at 0 K, for perfectly ordered crystals, without zero-point energy, spin–orbit coupling, a Hubbard U or long-range dispersion forces. Here r²SCAN relaxes each crystal first and searches its magnetic orders. PBE0 then relaxes it again on a coarser k-mesh, and its energy is corrected to the usual mesh by the change that r²SCAN shows between the two. In HSE06, where we tested it, that leaves an error of about 2 meV per atom in an insulator, and up to 20 in a metal. Where both functionals give a crystal no moments and a gap of over 0.15 eV, and r²SCAN shows that the coarser mesh displaces its structure, that is corrected in the same way."}, "values": {"volume_Å3_per_atom": 24.43, "density_g_per_cm3": 3.74, "formation_energy_eV_per_atom": -0.85, "band_gap_eV": 3.07, "least_direct_gap_eV": 3.31, "magnetic_order": "antiferromagnetic", "net_spin_moment_μB_per_formula_unit": 0.0, "largest_atomic_spin_moment_μB": 0.31}, "structure": {"cell": {"a": 4.24, "b": 4.633, "c": 7.461}, "sites": [["Cs", "2a", 0, 0, 0], ["O", "4i", 0, 0, 0.412]], "relaxed_in": "PBE0", "starting_structure": "a calculated one from the Materials Project", "before_relaxation": {"space_group": "I4/mmm", "cell": {"a": 4.366, "c": 7.254}, "sites": [["Cs", "2a", 0, 0, 0], ["O", "4e", 0, 0, 0.4077]]}}, "notes_on_the_results": {"notes": ["Relaxed CsO₂: space group Immm, 3 atoms in the primitive cell, 24.43 Å³ per atom, 3.74 g/cm³", "The crystal began in space group I4/mmm with 3 atoms in the primitive cell, and lost some of that symmetry.", "Neighbours: Cs has 10 O (2 at 3.07 and 8 at 3.21 Å). O has 1 O at 1.31 Å and 5 Cs (1 at 3.07 and 4 at 3.21 Å).", "Formation energy: −0.850 eV per atom, from bcc Cs (space group Im-3m) and O₂ molecules.", "Magnetism: antiferromagnetic, with no net moment. Spins are parallel out to 1.31 Å, and opposed in half of the O–O pairs at 3.96 Å and in none at 4.24 Å. The moments within atomic spheres, whose radii are about 0.4 of each atom's shortest bond and so grow with it, are O ±0.31 μB. r²SCAN searched the magnetic orders from six collinear starts, and its best with opposed spins was then relaxed in PBE0, as were parallel spins. In PBE0 it lies 273 meV per O below them, give or take 30 on these k-meshes. Only one of the two has a gap, so they may differ in the state of their orbitals and not just in the coupling of their spins. r²SCAN ranked the orders without a gap, which changes the couplings, so an order that wasn't tried in PBE0 may lie lower. So that difference isn't given as the energy between orders. In r²SCAN itself, the best order with opposed spins lies 9.6 meV per O above parallel spins.", "r²SCAN had relaxed the crystal to 23.13 Å³ per atom.", "Band gap (PBE0): 3.07 eV, indirect. The least direct gap is 3.31 eV. That is in the zone of the magnetic cell, which is twice as large as the crystal's primitive cell and folds its bands. On this structure r²SCAN's gap is 0.54 eV, and its least direct gap is 0.78 eV."]}, "run_times": {"this_calculation": ["r²SCAN single point, 11 runs: from 3 s (3 atoms, 245 k-points, light settings) to 43 s (3 atoms, 15×15×15 k-mesh, spin-polarised) on 4 vCPUs (Intel Xeon), summing to 2.2 min.", "r²SCAN single point, 3 runs (spin-polarised): from 15 s (12 atoms, 128 k-points, light settings) to 32 s (6 atoms, 1,728 k-points) on 16 vCPUs (AMD EPYC), summing to 73 s.", "r²SCAN relaxation (3 atoms, 600 k-points, spin-polarised, 5 steps): 45 s on 4 vCPUs (Intel Xeon).", "r²SCAN relaxation, 4 runs (spin-polarised): from 9 s (6 atoms, 288 k-points, 2 steps) to 26 s (6 atoms, 288 k-points, 10 steps) on 16 vCPUs (AMD EPYC), summing to 61 s.", "PBE0 single point, 3 runs (spin-polarised): from 60 s (6 atoms, 64 k-points) to 11 min (6 atoms, 256 k-points) on 16 vCPUs, summing to 14 min.", "PBE0 relaxation, 3 runs (spin-polarised): from 2.4 min (6 atoms, 100 k-points, 2 steps) to 54 min (6 atoms, 256 k-points, 10 steps) on 16 vCPUs (AMD EPYC), summing to 59 min.", "r²SCAN single point with band energies, 2 runs (6 atoms, 576 k-points, spin-polarised): 22 s (bands at 35 k-points) and 24 s (bands at 273 k-points) on 16 vCPUs (Intel Xeon).", "PBE0 single point with band energies (6 atoms, 64 k-points, bands at 2 k-points, spin-polarised): 76 s on 16 vCPUs (Intel Xeon).", "Together these used 21 vCPU-hours."]}}